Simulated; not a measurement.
{"material": "amorphous Hf₄₈Y₂₅La₁₈Al₉ oxide", "family": "amorphous high-κ oxides", "design": {"base": "Hf", "second": "La", "second_percent": 18, "third": "Y", "third_percent": 25, "fourth": "Al", "fourth_percent": 9, "nitrogen": 0}, "nominal_atomic_percent": {"Al": 3.28, "Hf": 17.52, "La": 6.57, "O": 63.5, "Y": 9.12}, "method": "One cell of this glass, which learned potentials quenched from the melt and DFT then relaxed. One cell's values scatter about the glass's. Springs kept the hot anions from pairing. So fast a quench leaves more disorder than a real glass has, and the composition may really crystallise or unmix. VASP then calculated the cells in r²SCAN+rVV10 at one k-point, without spin. A learned potential proposes how the ions follow a strain or a field, and directions in which it slides are pinned. That can leave one cell's modulus a fifth too high. The moduli are Voigt's averages, an upper bound. Neighbours are counted within 1.32 times the cation's usual distance to its three nearest anions, and their means are over the cations. The mean bond length averages each kind of bond's median. The formation energy is from the elements' crystals and molecules, with no correction. The electrons' responses are plain r²SCAN's. The spectrum is of independent electrons on a finer mesh, with the empty bands raised by HSE06's shift. Tauc's line is fitted where α is 30,000 to 200,000 per cm, and no gap is given where it ends well below the cells' lowest transitions. The index is at 633 nm, from ε∞ in a finite field, with that spectrum's dispersion.", "check_against_measurements": {"summary": "Against measurements on dense films and bulk glasses of oxides and oxynitrides, this method's mean error, and its root-mean-square error in a change, were: density 1% low and 5% (45 cases); Young's modulus 18% low and 21% (29 cases); index 1% high and 3% (34 cases); dielectric constant κ 3% low and 37% (76 cases); Tauc gap 13% low and 23% (31 cases, and 1 with no value). Over amorphous materials of all sorts, they were 1% high and 2% for 50 bond lengths, and 1% high and 13% for 53 coordination numbers. No formation energy or thermal conductivity was compared.", "properties": {"density": {"bar": "met", "least_change_taken_as_resolved": "12%"}, "Young's modulus": {"bar": "missed, with an error in a change of 21% (23% among films), against a bar of 11% and 64% for predicting no change", "least_change_taken_as_resolved": "26%"}, "refractive index": {"bar": "missed, with an error in a change of 4.1% among films, against a bar of 3.5% and 19% for predicting no change", "least_change_taken_as_resolved": "7%"}, "dielectric constant κ": {"bar": "missed, with an error in a change of 37% (45% among films), against a bar of 15% and 90% for predicting no change", "least_change_taken_as_resolved": "57%"}, "Tauc gap": {"bar": "missed, with an error in a change of 23%, against a bar of 9% and 39% for predicting no change", "least_change_taken_as_resolved": "26%"}, "mean bond length": {"bar": "missed, with an error in a change of 2.7% among films, against a bar of 2% and 22% for predicting no change", "least_change_taken_as_resolved": "4%"}, "mean coordination number": {"bar": "missed, with an error in a change of 13% (15% among films), against a bar of 10% and 69% for predicting no change", "least_change_taken_as_resolved": "17%"}}}, "atoms_in_the_cell": {"Al": 3, "Hf": 17, "La": 6, "O": 61, "Y": 9}, "density_g_per_cm3": 7.394, "youngs_modulus_gpa": 127.695, "mean_coordination": 6.4, "mean_bond_length_angstrom": 2.212, "formation_energy_ev_per_atom": -3.749, "static_dielectric_constant": 19.443, "refractive_index": 2.029, "tauc_gap_ev": 5.615, "bulk_modulus_gpa": 112.237, "shear_modulus_gpa": 48.724, "electronic_dielectric_constant": 4.004, "hse06_gap_between_levels_at_gamma_ev": 5.57, "failures": [], "structure_from_the_learned_potential": {"cubic_cell_side_angstrom": 10.906, "positions_angstrom": {"Al": [[10.903, 9.618, 4.789], [10.323, 7.753, 7.754], [5.716, 7.161, 5.293]], "Hf": [[9.412, 8.057, 1.85], [4.056, 1.517, 6.142], [6.851, 3.453, 5.67], [9.537, 10.507, 7.693], [9.391, 4.661, 7.818], [1.032, 3.126, 1.842], [2.151, 6.745, 8.362], [9.234, 4.425, 3.422], [6.259, 1.265, 3.023], [5.28, 3.972, 8.948], [3.642, 4.799, 6.147], [2.553, 10.875, 3.511], [9.057, 7.017, 5.074], [1.999, 10.171, 8.639], [4.279, 4.286, 3.21], [2.333, 8.08, 0.756], [3.909, 5.544, 0.463]], "La": [[7.4, 5.682, 0.685], [0.494, 2.248, 5.751], [5.22, 8.5, 2.281], [4.372, 1.343, 0.251], [5.628, 8.205, 9.116], [1.977, 2.916, 8.951]], "O": [[0.108, 3.607, 7.61], [9.067, 4.575, 9.734], [9.216, 6.955, 0.203], [10.523, 1.716, 1.163], [3.06, 6.833, 2.229], [0.532, 7.551, 1.54], [7.713, 2.625, 3.946], [9.597, 8.946, 8.816], [2.724, 3.031, 6.657], [4.813, 3.162, 4.906], [3.421, 10.688, 7.145], [0.186, 6.276, 8.601], [1.803, 9.291, 4.731], [2.568, 4.62, 4.349], [2.841, 4.229, 1.751], [8.743, 0.746, 9.347], [5.338, 5.481, 1.898], [5.917, 10.522, 9.749], [2.37, 0.762, 10.041], [9.587, 10.006, 1.338], [3.29, 5.035, 8.242], [5.063, 2.651, 2.21], [7.758, 1.342, 1.474], [4.757, 8.517, 4.556], [6.676, 2.875, 9.887], [2.273, 1.423, 1.998], [0.558, 0.479, 7.935], [8.113, 3.174, 7.234], [2.563, 6.553, 6.306], [7.597, 10.302, 7.238], [7.984, 5.005, 5.058], [5.394, 7.794, 6.901], [2.357, 1.262, 4.973], [1.162, 8.491, 7.631], [5.602, 4.508, 7.018], [7.301, 8.369, 1.229], [4.594, 2.1, 8.25], [6.158, 1.388, 6.158], [0.742, 3.618, 10.804], [3.882, 3.675, 10.408], [4.659, 0.319, 4.247], [2.174, 6.325, 10.443], [9.998, 8.672, 6.183], [5.62, 10.786, 1.621], [10.101, 0.229, 5.489], [7.248, 7.871, 4.868], [9.045, 6.54, 7.128], [8.637, 6.393, 2.909], [10.49, 5.555, 4.772], [5.569, 5.73, 9.974], [8.609, 4.0, 1.556], [4.341, 7.735, 0.207], [3.398, 8.363, 8.608], [7.536, 10.7, 3.741], [10.197, 8.267, 3.792], [0.483, 10.74, 3.216], [4.985, 5.705, 4.706], [10.588, 2.8, 3.589], [0.166, 4.956, 2.225], [1.334, 9.252, 10.335], [2.875, 9.714, 1.802]], "Y": [[9.394, 0.893, 3.077], [8.868, 2.572, 10.791], [6.502, 10.002, 5.42], [6.724, 1.144, 8.327], [1.293, 6.328, 3.546], [3.28, 8.649, 6.189], [0.796, 10.854, 0.887], [0.001, 5.709, 10.881], [7.602, 10.393, 0.341]]}}, "structure_relaxed_by_dft": {"cubic_cell_side_angstrom": 10.874, "positions_angstrom": {"Al": [[0.001, 9.596, 4.771], [10.267, 7.734, 7.759], [5.682, 7.129, 5.258]], "Hf": [[9.375, 8.046, 1.851], [4.05, 1.498, 6.143], [6.817, 3.45, 5.635], [9.537, 10.485, 7.658], [9.34, 4.669, 7.788], [1.031, 3.135, 1.863], [2.122, 6.701, 8.319], [9.211, 4.436, 3.413], [6.252, 1.252, 3.01], [5.265, 3.978, 8.895], [3.61, 4.772, 6.102], [2.572, 10.826, 3.515], [9.013, 7.017, 5.078], [2.023, 10.134, 8.634], [4.255, 4.267, 3.173], [2.313, 8.047, 0.762], [3.898, 5.53, 0.441]], "La": [[7.399, 5.675, 0.645], [0.505, 2.248, 5.723], [5.22, 8.465, 2.27], [4.443, 1.354, 0.201], [5.616, 8.212, 9.077], [1.949, 2.876, 8.925]], "O": [[0.068, 3.573, 7.594], [9.008, 4.579, 9.698], [9.216, 6.961, 0.185], [10.504, 1.71, 1.19], [3.047, 6.771, 2.21], [0.525, 7.553, 1.574], [7.699, 2.64, 3.918], [9.564, 8.941, 8.816], [2.7, 3.008, 6.619], [4.769, 3.148, 4.894], [3.5, 10.616, 7.18], [0.154, 6.239, 8.556], [1.781, 9.162, 4.667], [2.532, 4.57, 4.306], [2.84, 4.203, 1.699], [8.751, 0.776, 9.303], [5.335, 5.455, 1.864], [5.92, 10.527, 9.708], [2.402, 0.751, 10.038], [9.568, 9.997, 1.348], [3.277, 5.008, 8.19], [5.052, 2.632, 2.2], [7.74, 1.341, 1.461], [4.706, 8.477, 4.53], [6.626, 2.86, 9.883], [2.263, 1.437, 2.092], [0.6, 0.491, 7.926], [8.033, 3.18, 7.235], [2.524, 6.525, 6.251], [7.591, 10.275, 7.217], [7.968, 5.006, 5.066], [5.382, 7.76, 6.867], [2.318, 1.079, 5.109], [1.146, 8.468, 7.627], [5.569, 4.518, 6.96], [7.29, 8.342, 1.188], [4.599, 2.106, 8.185], [6.165, 1.386, 6.099], [0.697, 3.579, 10.767], [3.868, 3.669, 10.337], [4.635, 0.319, 4.226], [2.156, 6.302, 10.395], [9.979, 8.643, 6.178], [5.623, 10.745, 1.614], [10.068, 0.224, 5.511], [7.201, 7.847, 4.808], [8.956, 6.557, 7.135], [8.604, 6.375, 2.894], [10.459, 5.566, 4.791], [5.563, 5.738, 9.906], [8.624, 4.003, 1.54], [4.321, 7.715, 0.207], [3.371, 8.303, 8.59], [7.516, 10.661, 3.745], [10.112, 8.277, 3.791], [0.48, 10.715, 3.248], [4.96, 5.675, 4.656], [10.564, 2.81, 3.584], [0.192, 4.969, 2.244], [1.329, 9.227, 10.321], [2.873, 9.679, 1.806]], "Y": [[9.364, 0.896, 3.072], [8.884, 2.574, 10.76], [6.469, 9.966, 5.42], [6.752, 1.18, 8.272], [1.304, 6.379, 3.607], [3.25, 8.618, 6.17], [0.808, 10.817, 0.923], [0.0, 5.678, 10.871], [7.614, 10.369, 0.311]]}}, "run_times": ["melt and quench on the learned potential PET-MAD-S 1.6, 6 runs (96 to 104 atoms): 8,599 to 12,094 s each on 4 vCPUs (AMD EPYC).", "r²SCAN+rVV10 relaxation in VASP, 6 runs (96 to 104 atoms): 368 to 1,768 s each on 16 vCPUs (AMD EPYC, Intel Xeon).", "r²SCAN response to a field in VASP, 4 runs (96 to 104 atoms): 1,488 to 1,827 s each on 16 vCPUs (Intel Xeon).", "r²SCAN+rVV10 force constants in VASP, 4 runs (96 to 104 atoms): 709 to 1,317 s each on 16 vCPUs (AMD EPYC, Intel Xeon).", "r²SCAN+rVV10 elastic constants in VASP, 6 runs (96 to 104 atoms): 1,136 to 2,473 s each on 16 vCPUs (AMD EPYC, Intel Xeon).", "HSE06 levels in VASP, 4 runs (96 to 104 atoms): 288 to 419 s each on 16 vCPUs (AMD EPYC, Intel Xeon).", "r²SCAN optical spectrum in VASP, 4 runs (96 to 104 atoms): 702 to 1,317 s each on 16 vCPUs (AMD EPYC, Intel Xeon)."]}